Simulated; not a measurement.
{"formula": "K2TiF6", "space_group": "P6_3mc", "property": "Raman spectrum", "method": {"name": "harmonic modes at Γ, from force constants, Born charges and Raman tensors by perturbation theory in r²SCAN, with Placzek's formula for a powder's areas at 532 nm and 300 K, off resonance", "program": "The DFT code, with our own scripts for the modes, their symmetries and their areas", "known_error": "In our tests on 40 insulators, half of 110 measured Raman lines were met within 1.4%, and nine in ten within 7%; the line of largest area was the one that is measured strongest in 8 of 10 crystals (whose spectra we took from memory), and no efficiency was set against a measured one."}, "notes": ["Strongest means of largest area. Widths aren't calculated, and a narrow line may stand taller.", "Only a few kinds of bond are examined in naming a mode's motion, so it may also stretch others.", "Stability away from Γ wasn't calculated.", "The remaining notes are on the crystal's structure and ground state.", "The gap of a halide in r²SCAN is typically 25 to 35% too narrow, by our tests."], "values": {"lines_allowed_by_symmetry": 23, "strongest_line_cm-1": 606, "strongest_line_percent_of_area": 42, "strongest_line_efficiency_1e-9_per_cm_per_sr": 52, "total_efficiency_1e-9_per_cm_per_sr": 120, "lines": [{"frequency_cm-1": 47, "symmetry": "E2", "area_percent_of_strongest": null, "kinetic_energy_and_motion": "F 87%; turns TiF₆ groups"}, {"frequency_cm-1": 63, "symmetry": "E2", "area_percent_of_strongest": "<1", "kinetic_energy_and_motion": "F 68%, Ti 17%, K 15%"}, {"frequency_cm-1": 71, "symmetry": "E1", "area_percent_of_strongest": 9, "kinetic_energy_and_motion": "F 99%; turns TiF₆ groups"}, {"frequency_cm-1": 103, "symmetry": "E2", "area_percent_of_strongest": 8, "kinetic_energy_and_motion": "K 98%"}, {"frequency_cm-1": 107, "symmetry": "A1", "area_percent_of_strongest": 3, "kinetic_energy_and_motion": "K 83%"}, {"frequency_cm-1": 112, "symmetry": "E1", "area_percent_of_strongest": 4, "kinetic_energy_and_motion": "K 80%, F 18%"}, {"frequency_cm-1": 119, "symmetry": "A1", "area_percent_of_strongest": 5, "kinetic_energy_and_motion": "K 84%"}, {"frequency_cm-1": 124, "symmetry": "E2", "area_percent_of_strongest": 3, "kinetic_energy_and_motion": "K 79%, F 19%"}, {"frequency_cm-1": 126, "symmetry": "E1", "area_percent_of_strongest": 7, "kinetic_energy_and_motion": "K 84%"}, {"frequency_cm-1": 154, "symmetry": "E1", "area_percent_of_strongest": 4, "kinetic_energy_and_motion": "F 98%; bends TiF₆ groups"}, {"frequency_cm-1": 163, "symmetry": "E2", "area_percent_of_strongest": "<1", "kinetic_energy_and_motion": "F 99%; bends TiF₆ groups"}, {"frequency_cm-1": 266, "symmetry": "A1", "area_percent_of_strongest": 9, "kinetic_energy_and_motion": "F 76%, Ti 23%; bends TiF₆ groups"}, {"frequency_cm-1": 278, "symmetry": "E2", "area_percent_of_strongest": 29, "kinetic_energy_and_motion": "F 90%; bends TiF₆ groups"}, {"frequency_cm-1": 285, "symmetry": "E1", "area_percent_of_strongest": 10, "kinetic_energy_and_motion": "F 82%, Ti 17%; bends TiF₆ groups"}, {"frequency_cm-1": 293, "symmetry": "E1", "area_percent_of_strongest": 14, "kinetic_energy_and_motion": "F 87%; bends TiF₆ groups"}, {"frequency_cm-1": 297, "symmetry": "E2", "area_percent_of_strongest": 11, "kinetic_energy_and_motion": "F 80%, Ti 20%; bends TiF₆ groups"}, {"frequency_cm-1": 298, "symmetry": "A1", "area_percent_of_strongest": 15, "kinetic_energy_and_motion": "F 92%; bends TiF₆ groups"}, {"frequency_cm-1": 475, "symmetry": "E2", "area_percent_of_strongest": 1, "kinetic_energy_and_motion": "F 100%; stretches Ti–F antisymmetrically"}, {"frequency_cm-1": 483, "symmetry": "E1", "area_percent_of_strongest": 5, "kinetic_energy_and_motion": "F 100%; stretches Ti–F antisymmetrically"}, {"frequency_cm-1": 564, "symmetry": "E1", "area_percent_of_strongest": "<1", "kinetic_energy_and_motion": "F 55%, Ti 45%; stretches Ti–F antisymmetrically"}, {"frequency_cm-1": 568, "symmetry": "A1", "area_percent_of_strongest": "<1", "kinetic_energy_and_motion": "F 60%, Ti 40%; stretches Ti–F antisymmetrically"}, {"frequency_cm-1": 581, "symmetry": "E2", "area_percent_of_strongest": "<1", "kinetic_energy_and_motion": "F 55%, Ti 45%; stretches Ti–F antisymmetrically"}, {"frequency_cm-1": 606, "symmetry": "A1", "area_percent_of_strongest": 100, "kinetic_energy_and_motion": "F 99%; stretches Ti–F symmetrically"}], "optical_modes_by_where_symmetry_allows_them": {"Raman": "9E2", "Raman and infrared": "6A1 + 8E1", "neither Raman nor infrared": "2A2 + 7B1 + 2B2"}, "mean_electronic_permittivity": 2.19}, "structure": {"cell": {"a": 5.784, "c": 9.248}, "sites": [["K", "2a", 0, 0, 0], ["K", "2b", "1/3", "2/3", 0.2263], ["Ti", "2b", "1/3", "2/3", 0.8389], ["F", "6c", 0.1758, 0.8242, 0.731], ["F", "6c", 0.4837, 0.5163, 0.9595]], "relaxed_in": "r²SCAN", "starting_structure": "a calculated one from the Materials Cloud three-dimensional crystals database, as copied in the data set Massive Atomic Diversity"}, "ground_state": {"method": "r²SCAN", "program": "dft", "energy_above_hull_meV_per_atom": 11, "magnetic_order": "none"}, "notes_on_the_results": {"notes": ["Its lines under 50 cm⁻¹ aren't counted among the strongest, in the shares or in the efficiencies. They lie close to the laser's own line, and their areas go nearly as the inverse square of an unsure frequency. As calculated, and in percent of the strongest line above 50 cm⁻¹, the area is under 1 at 47 cm⁻¹.", "In the vibration at 606 cm⁻¹, with the largest move of an atom taken as 0.1 Å, the first-order changes of length include +0.08 to +0.11 Å for Ti–F (1.87 Å long) and −0.09 to 0.00 Å for K–F (2.77 to 3.05 Å long, and changing most at 2.77).", "For the three strongest lines above 50 cm⁻¹, the sites with at least 15% of the kinetic energy are: F2 (55%) and F1 (44%) in the A1 line at 606 cm⁻¹; F1 (57%) and F2 (34%) in the E2 line at 278 cm⁻¹; F2 (79%) in the A1 line at 298 cm⁻¹. An element's sites are numbered in the structure's order.", "Polar modes are given at their transverse frequencies, with only the Raman area that is scattered within about 15 cm⁻¹ of those. Their longitudinal and oblique waves scatter at other frequencies, up to 671 cm⁻¹, and are left out of the lines, the total and the shares.", "The remaining notes are on the crystal's structure and ground state.", "The crystal lies 11 meV per atom above another structure of this formula, a measured one (COD 2310962) in space group P-3m1."]}, "run_times": {"this_property": ["r²SCAN DFPT Γ-point phonons, permittivity and Born charges with their ground state (18 atoms, 48 k-points, further k-points of its own for the field's response): 2.0 min on 4 vCPUs (Intel Xeon 6975P-C).", "r²SCAN DFPT Raman tensors and χ⁽²⁾ with their ground state (18 atoms, 18 k-points, further k-points of its own for the field's response): 29 s on 16 vCPUs (AMD EPYC).", "Together these used 16 vCPU-minutes."]}}